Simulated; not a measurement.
{"formula": "Ce4Y11S22", "space_group": "C2/m", "property": "relaxed structure and formation energy", "method": {"name": "r²SCAN", "program": "dft", "known_error": "On compounds other than oxides and halides in our tests, it missed measured formation enthalpies by 0.06 eV per atom and volumes by 1.6% on average. Its competing phases and elements may have used any of our builds. Put on one zero, their energies agreed within 0.13 meV per atom in nine of ten, but about one magnetic run in fifty ended in another state."}, "notes": ["A learned potential took the relaxation's first steps, and DFT finished it. No distortion of lower symmetry was looked for, except any that an order of spins or orbitals brings, so the crystal may be unstable against one.", "The hull is built from a list of measured and predicted phases of these elements, in the same method. Most of those were relaxed by a learned potential and then loosely by DFT, which in a few left the potential's cell as it was.", "In our tests the cohesive energies of 22 transition metals missed by 0.4 eV per atom on average, and a compound carries its elements' errors in proportion.", "The states at the Fermi level are averaged over about 0.1 eV.", "A label such as Ce1 counts that element's sites, in the structure's order.", "The formation energy is relative to fcc Ce, hcp Y (ferromagnetic in r²SCAN, unlike the real metal; the moments lower that metal by about 40 meV per Y atom) and orthorhombic S₈.", "Our list of phases has no other structure of this formula, so none was compared.", "r²SCAN leaves the 4f electron of trivalent Ce at the Fermi level, which can make an insulator a metal. A partly filled 4f shell has several states in r²SCAN, and a calculation can end in one that is up to 0.1 eV per atom above the lowest.", "r²SCAN can give a metal moments that are too large, or that the real one lacks, and can choose the wrong order.", "The moment on Ce is the spin alone, without the orbital moment, which opposes the spin and is usually larger."], "caution": "Some of these results are doubtful; see the notes after them.", "values": {"formation_energy_eV_per_atom": -2.43, "energy_above_hull_meV_per_atom": 0, "cohesive_energy_eV_per_atom": 5.84, "band_gap_eV": 0.0, "states_at_fermi_level_per_eV_per_atom": 0.11, "unenhanced_sommerfeld_coefficient_mJ_per_K2_per_mol_of_atoms": 0.25, "density_g_per_cm3": 4.17, "volume_Å3_per_atom": 24.12, "magnetic_order": "antiferromagnetic", "kind_of_order_is_decided_in_this_method": false, "net_moment_μB_per_formula_unit": 0.0, "dimensions_of_bonding": 3, "is_polar": false, "nearest_neighbours_Å": {"Y–S": 2.66, "Ce–S": 2.91}, "neighbours": {"Ce1 and Ce2": "8 S at 2.91 to 3.33 Å", "Y1, Y2, Y4, Y5 and Y6": "6 S at 2.66 to 2.80 Å [YS₆ octahedron, angles 81 to 109°]", "Y3": "7 S at 2.70 to 2.90 Å", "S1, S6 and S7": "4 Y at 2.67 to 2.87 Å", "S2 and S8": "2 Y at 2.79 to 2.90 Å and 3 Ce at 2.91 to 2.99 Å", "S3 and S9": "3 Y at 2.73 to 2.80 Å and 2 Ce at 3.02 to 3.07 Å", "S4": "3 Y (2 at 2.67 and 1 at 2.76 Å) and 1 Ce at 2.92 Å", "S5": "3 Y (2 at 2.77 and 1 at 2.90 Å) and 2 Ce at 2.99 Å", "S10": "3 Y (1 at 2.66 and 2 at 2.67 Å) and 1 Ce at 3.33 Å", "S11": "3 Y at 2.74 Å and 2 Ce at 3.05 Å"}, "shortest_distances_of_other_pairs_Å": {"Ce–Y": 3.83, "Ce–Ce": 3.98, "Y–Y": 3.98}, "lowest_mixture_of_other_formulas": [{"formula": "CeY3S6", "space_group": "P2_1/m", "share_of_atoms": 0.927, "formation_energy_eV_per_atom": -2.425, "structure_is_from": "the Materials Project"}, {"formula": "Y5S6", "space_group": "C2/m", "share_of_atoms": 0.043, "formation_energy_eV_per_atom": -2.368, "structure_is_from": "Alexandria"}, {"formula": "CeS", "space_group": "Fm-3m", "share_of_atoms": 0.031, "formation_energy_eV_per_atom": -2.349, "structure_is_from": "the Materials Project"}], "energy_above_that_mixture_meV_per_atom": -10}, "structure": {"cell": {"a": 39.374, "b": 3.978, "c": 11.402, "beta": 91.72}, "sites": [["Ce", "4i", 0.1049, 0, 0.0101], ["Ce", "4i", 0.3676, 0, 0.3488], ["Y", "2a", 0, 0, 0], ["Y", "4i", 0.0703, 0, 0.3586], ["Y", "4i", 0.2023, 0, 0.9413], ["Y", "4i", 0.2645, 0, 0.3527], ["Y", "4i", 0.3418, 0, 0.6994], ["Y", "4i", 0.4616, 0, 0.2709], ["S", "4i", 0.0078, 0, 0.241], ["S", "4i", 0.0879, 0, 0.7526], ["S", "4i", 0.1355, 0, 0.452], ["S", "4i", 0.1684, 0, 0.1493], ["S", "4i", 0.1884, 0, 0.6905], ["S", "4i", 0.2552, 0, 0.1196], ["S", "4i", 0.2796, 0, 0.5916], ["S", "4i", 0.3507, 0, 0.0929], ["S", "4i", 0.4068, 0, 0.7897], ["S", "4i", 0.4425, 0, 0.4925], ["S", "4i", 0.4531, 0, 0.0311]], "relaxed_in": "r²SCAN", "before_relaxation": {"source": "a calculated one from the Materials Project", "space_group": "C2/m", "cell": {"a": 39.26, "b": 3.959, "c": 11.408, "beta": 91.61}, "sites": [["Ce", "4i", 0.1044, 0, 0.0114], ["Ce", "4i", 0.3671, 0, 0.3478], ["Y", "2a", 0, 0, 0], ["Y", "4i", 0.0696, 0, 0.3608], ["Y", "4i", 0.2021, 0, 0.9413], ["Y", "4i", 0.2633, 0, 0.3514], ["Y", "4i", 0.3423, 0, 0.6993], ["Y", "4i", 0.4618, 0, 0.2704], ["S", "4i", 0.0078, 0, 0.2401], ["S", "4i", 0.088, 0, 0.7519], ["S", "4i", 0.135, 0, 0.4541], ["S", "4i", 0.1686, 0, 0.1507], ["S", "4i", 0.189, 0, 0.6905], ["S", "4i", 0.255, 0, 0.1189], ["S", "4i", 0.2802, 0, 0.5888], ["S", "4i", 0.3508, 0, 0.0917], ["S", "4i", 0.4071, 0, 0.7889], ["S", "4i", 0.4447, 0, 0.4934], ["S", "4i", 0.4526, 0, 0.0306]]}}, "notes_on_the_results": {"notes": ["Through its 8 S, each Ce shares faces with 2 Ce and 1 Y, edges with 2 Ce and 6 Y, and corners with 6 Y. Through its 6 to 7 S, each Y shares a face with 0 to 1 Ce, edges with 1 to 3 Ce and 4 to 6 Y, and corners with 2 to 4 Ce and 2 to 5 Y.", "The relaxed crystal is itself among the listed phases, one from the Materials Project, and the Materials Project or the COD lists a sample in its space group.", "The magnetic order is undecided, since the lowest states are too close to rank with confidence.", "Its Fermi level lies about 0.8 eV above a gap of about 0.9 eV, with 5 electrons between them for every 37 atoms."]}, "run_times": {"relaxation_and_ground_state": ["The learned potential PET-MAD, first guess at the structure, which DFT may not use (37 atoms): 16 s on 4 vCPUs (AMD EPYC).", "r²SCAN single point, 20 runs (spin-polarised): from 2.2 min to 17 min (both of those: 37 atoms, 60 k-points, light settings) on 16 vCPUs (AMD EPYC), summing to 2.4 h.", "r²SCAN single point, 3 runs (74 atoms, spin-polarised, light settings): from 9.9 min (40 k-points) to 51 min (30 k-points) on 32 vCPUs, summing to 1.8 h.", "r²SCAN relaxation (37 atoms, 60 k-points, spin-polarised, 8 steps): 11 min on 16 vCPUs (AMD EPYC).", "r²SCAN single point, 10 runs: from 15 s (37 atoms, 60 k-points, light settings) to 8.2 min (74 atoms, 40 k-points, spin-polarised, light settings) on 16 vCPUs (AMD EPYC), summing to 52 min.", "r²SCAN single point, 2 runs (74 atoms, 60 k-points, spin-polarised): 5.8 to 8.2 min each on 32 vCPUs (AMD EPYC).", "r²SCAN single point, with its SCF unconverged, 2 runs (74 atoms, 30 k-points, spin-polarised, light settings): 17 min each on 16 vCPUs (AMD EPYC).", "r²SCAN relaxation (74 atoms, 24 k-points, spin-polarised, 5 steps): 6.9 min on 16 vCPUs (AMD EPYC).", "r²SCAN single point with band energies (37 atoms, 108 k-points, bands at 175 k-points, spin-polarised): 10 min on 16 vCPUs (AMD EPYC).", "Together these used 135 vCPU-hours."]}}